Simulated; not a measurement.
{"formula": "Sr4SnN4", "space_group": "P-1", "property": "Mössbauer parameters", "of": {"nucleus": "119Sn"}, "method": {"name": "r²SCAN", "program": "dft", "known_error": "In our tests its isomer shifts missed 27 measured ones by 0.12 mm/s on average, and its splittings were typically a quarter off, and too large for tin(II)."}, "notes": ["The parameters are for atoms at rest. Velocities are for the γ ray of 23.87 keV. The splitting has the sign of eQVzz, for the excited level's tabulated quadrupole moment Q of −132 mb (Stone, IAEA, INDC(NDS)-0833, 2021).", "The isomer shift is against CaSnO₃ or SnO₂, from the density at the nucleus by a straight line that is fitted to the measured shifts of 27 sites. How well it ranks similar crystals hasn't been tested.", "Spin–orbit coupling is left out, which can move the gradients at and beside Sn. In our tests it moved some heavy elements' by next to nothing, and Bi's in Bi₂Se₃ by over half."], "values": {"sites": {"Sn": {"isomer_shift_mm_per_s": 1.0, "quadrupole_splitting_mm_per_s": 0.39, "Vzz_1e21_V_per_m2": -4.57, "asymmetry": 0.46, "Vzz_axis": "at 19° to its shortest bond (to N)"}}}, "structure": {"cell": {"a": 6.413, "b": 6.499, "c": 9.521, "alpha": 71.56, "beta": 79.43, "gamma": 67.96}, "sites": [["Sr", "2i", 0.225, 0.4287, 0.327], ["Sr", "2i", 0.2293, 0.9573, 0.1092], ["Sr", "2i", 0.2614, 0.7726, 0.5215], ["Sr", "2i", 0.273, 0.5091, 0.932], ["Sn", "2i", 0.2843, 0.1512, 0.7439], ["N", "2i", 0.0212, 0.2983, 0.8927], ["N", "2i", 0.1005, 0.1709, 0.5759], ["N", "2i", 0.4844, 0.3678, 0.6936], ["N", "2i", 0.4924, 0.8213, 0.8638]], "relaxed_in": "r²SCAN", "starting_structure": "a calculated one from the Materials Project"}, "ground_state": {"method": "r²SCAN", "program": "dft", "energy_above_hull_meV_per_atom": 30, "magnetic_order": "none"}, "notes_on_the_results": {"notes": ["By Löwdin's projections, Sn's valence shell holds 0.94 s and 1.88 p electrons, of which the p orbital along the axis of Vzz holds 0.62 electrons, and the two across it 0.63 each on average. These counts move charge from anions to cations, so they compare only between sites with like neighbours, and to about 0.03 electron. In our tests an imbalance of under 0.2 electron followed the gradient poorly. In a few test crystals an s electron was worth about +3.6 mm/s of shift, and a p electron −0.4.", "The remaining notes are on the crystal's structure and ground state.", "At its size, the gap in r²SCAN is typically 20 to 40% too narrow, by our tests, and can be under half the real one."]}, "run_times": {"this_property": ["r²SCAN single point with electric field gradients (18 atoms, 120 k-points): 13 s on 16 vCPUs (AMD EPYC).", "r²SCAN single point (18 atoms, 120 k-points): 27 s on 16 vCPUs (AMD EPYC).", "Together these used 11 vCPU-minutes."]}}